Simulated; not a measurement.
{"material": "amorphous In₂Ti₂O₇ on Ge₇Sn", "family": "amorphous insulators on silicon, germanium and other cubic channels", "design": {"channel": "Ge7Sn", "host": "In", "guest": "Ti", "share": 0.5, "nitrogen": 0}, "what": "one periodic stack of amorphous In₂Ti₂O₇ and Ge₇Sn(001), with two interfaces", "formula": "In26Sn12Ti26Ge76O107", "method": "A stack is periodic, with two abrupt interfaces on Ge₇Sn(001), and has no native oxide, interlayer, hydrogen or fixed charge. The insulator has just enough extra anions to take the electrons of the faces' cut bonds. The channel is an unstrained, ordered cell of eight atoms, and not a random alloy. The insulator was melted and quenched between the faces by the learned potential PET-MAD, with every mass set to 25 u, under restraints that keep the channel whole, its back bonds free of anions, the anions apart and the film unpolarised. Then r²SCAN relaxed it for up to about eight steps at one k-point, with the channel's inner planes held, and lined up the two sides by the potentials at their atoms. The insulator's edges are medians over 6 cells of the glass alone, which PET-MAD quenched and r²SCAN relaxed. They are from PBE0 with 1/ε∞ of exact exchange, in one snapshot of PET-MAD's zero-point and 300 K vibrations. The channel's edges are HSE06's at r²SCAN's lattice, with the valence edge raised as spin–orbit coupling raises r²SCAN's. The code is our DFT code, but for the channel's lattice and spin–orbit shift and the glass's ε∞, which are VASP's.", "check_against_measurements": {"summary": "This method failed its check, against internal photoemission from one group on 12 channels and photoemission from seven groups on silicon. Between channels, a change in the insulator's conduction edge over the channel's valence edge was 0.68 eV off (root mean square), where 0.5 was allowed and predicting no change gives 0.70. A change of insulator was 0.69 eV off for electrons, against 0.64, and 0.87 for holes, against 0.92. Without silica, both were about twice as far off as predicting no change. Against internal photoemission, the conduction edges of insulators other than silica lay 0.5 eV too low on silicon, on average, and 0.5 eV too high on germanium. Barriers for holes were 0.7 eV too high on average, and Al₂O₃'s and HfO₂'s on silicon 0.9 to 2.3 eV too high. Nine of the alloy channels weren't compared, SiGe among them. The channel's gap, which the barrier for electrons subtracts, is unchecked, as are the density, the permittivity and the bonds.", "properties": {}}, "caveats": ["The potential feels no long-range field, and it sets where the ions near the interface end up, and so the interface's dipole. Melting eight pairs again in r²SCAN moved their mean barriers by up to 0.7 eV, and the standard errors leave that out.", "A stack has a gap if r²SCAN gives it over 0.3 eV at its one k-point. The others are averaged in, and the mean is unsound if they are the majority.", "By our own rule, a cell is partly crystallised if its cations' strongest Bragg peak is over half a perfect crystal's. Glassy ones have 0.15 to 0.4 of it, and some lie between.", "The hybrid's gaps of these glasses can miss those of real films by about 2 eV either way. Silica's is 9.9 eV against a measured 8.9 (Afanas'ev and Stesmans, 2000)."], "caution": "Some of these results are doubtful; see the notes after them.", "this_stack": {"electron_barrier_ev": 0.717, "hole_barrier_ev": 3.665, "r2scan_gap_at_one_k_point_ev": 0.354}, "mean_of_all_stacks": {"electron_barrier_ev": 0.97, "hole_barrier_ev": 3.413, "percent_with_a_gap": 90.0}, "partly_crystallised": false, "strongest_bragg_peak_of_the_cations": 0.22, "mean_atom_of_the_channel_faces": {"bonds_to_insulator_anions": 2.125, "bonds_to_insulator_cations": 0.062, "bonds_along_the_face": 0.0, "share_with_under_four_bonds": 0.062}, "largest_force_left_ev_angstrom": 0.444, "quench_ps": 13.8, "structure_from_learned_potential": {"lattice_angstrom": [[11.592, 0.0, 0.0], [0.0, 11.592, 0.0], [0.0, 0.0, 32.902]], "sites_fractional": [["Ge", 0.0326, 0.9864, 0.4392], ["Ge", 0.1996, 0.2159, 0.4709], ["Ge", 0.0024, 0.4682, 0.4482], ["Ge", 0.2788, 0.7891, 0.4461], ["Ge", 0.4875, 0.9883, 0.4423], ["Ge", 0.7519, 0.3155, 0.4488], ["Ge", 0.5161, 0.5288, 0.4436], ["Ge", 0.7253, 0.7317, 0.4485], ["Ge", 0.1312, 0.3494, 0.402], ["Sn", 0.3575, 0.1508, 0.4067], ["Ge", 0.1511, 0.88, 0.3929], ["Sn", 0.3625, 0.6288, 0.3984], ["Ge", 0.6259, 0.3956, 0.3959], ["Sn", 0.8781, 0.1046, 0.3998], ["Ge", 0.62, 0.8686, 0.3994], ["Sn", 0.8907, 0.6289, 0.405], ["Ge", 0.9987, 0.2522, 0.3541], ["Ge", 0.2615, 0.0112, 0.3517], ["Ge", 0.0105, 0.7579, 0.3546], ["Ge", 0.2383, 0.4873, 0.3549], ["Ge", 0.5031, 0.255, 0.3561], ["Ge", 0.74, 0.9882, 0.3534], ["Ge", 0.5005, 0.7503, 0.3529], ["Ge", 0.7582, 0.5097, 0.3534], ["Ge", 0.125, 0.125, 0.3097], ["Ge", 0.375, 0.375, 0.3097], ["Ge", 0.125, 0.625, 0.3097], ["Ge", 0.375, 0.875, 0.3097], ["Ge", 0.625, 0.125, 0.3097], ["Ge", 0.875, 0.375, 0.3097], ["Ge", 0.625, 0.625, 0.3097], ["Ge", 0.875, 0.875, 0.3097], ["Ge", 0.0041, 0.9959, 0.2672], ["Ge", 0.2459, 0.2541, 0.2672], ["Ge", 0.0041, 0.4959, 0.2672], ["Ge", 0.2459, 0.7541, 0.2672], ["Ge", 0.5041, 0.9959, 0.2672], ["Ge", 0.7459, 0.2541, 0.2672], ["Ge", 0.5041, 0.4959, 0.2672], ["Ge", 0.7459, 0.7541, 0.2672], ["Ge", 0.125, 0.375, 0.2217], ["Sn", 0.375, 0.125, 0.2217], ["Ge", 0.125, 0.875, 0.2217], ["Sn", 0.375, 0.625, 0.2217], ["Ge", 0.625, 0.375, 0.2217], ["Sn", 0.875, 0.125, 0.2217], ["Ge", 0.625, 0.875, 0.2217], ["Sn", 0.875, 0.625, 0.2217], ["Ge", 0.0041, 0.2541, 0.1762], ["Ge", 0.2459, 0.9959, 0.1762], ["Ge", 0.0041, 0.7541, 0.1762], ["Ge", 0.2459, 0.4959, 0.1762], ["Ge", 0.5041, 0.2541, 0.1762], ["Ge", 0.7459, 0.9959, 0.1762], ["Ge", 0.5041, 0.7541, 0.1762], ["Ge", 0.7459, 0.4959, 0.1762], ["Ge", 0.125, 0.125, 0.1336], ["Ge", 0.375, 0.375, 0.1336], ["Ge", 0.125, 0.625, 0.1336], ["Ge", 0.375, 0.875, 0.1336], ["Ge", 0.625, 0.125, 0.1336], ["Ge", 0.875, 0.375, 0.1336], ["Ge", 0.625, 0.625, 0.1336], ["Ge", 0.875, 0.875, 0.1336], ["Ge", 0.9946, 0.0061, 0.0894], ["Ge", 0.2487, 0.2526, 0.091], ["Ge", 0.0082, 0.4949, 0.0885], ["Ge", 0.2378, 0.7633, 0.0902], ["Ge", 0.5097, 0.9881, 0.0903], ["Ge", 0.7353, 0.2671, 0.091], ["Ge", 0.5009, 0.5001, 0.0885], ["Ge", 0.7569, 0.7443, 0.0915], ["Ge", 0.1376, 0.3779, 0.0439], ["Sn", 0.3644, 0.1047, 0.0461], ["Ge", 0.1346, 0.9026, 0.0451], ["Sn", 0.3683, 0.636, 0.0433], ["Ge", 0.6055, 0.3647, 0.0418], ["Sn", 0.8571, 0.1417, 0.043], ["Ge", 0.635, 0.863, 0.0478], ["Sn", 0.8791, 0.6202, 0.0401], ["Ge", 0.0307, 0.2359, 0.0027], ["Ge", 0.2658, 0.0542, 0.9748], ["Ge", 0.9802, 0.8008, 0.0034], ["Ge", 0.2628, 0.4975, 0.9924], ["Ge", 0.4261, 0.2632, 0.99], ["Ge", 0.7345, 0.9904, 0.9992], ["Ge", 0.5404, 0.7248, 0.0], ["Ge", 0.7372, 0.4894, 0.9963], ["O", 0.0566, 0.4771, 0.767], ["In", 0.7773, 0.3206, 0.8362], ["O", 0.1691, 0.7599, 0.8891], ["Ti", 0.8503, 0.3402, 0.7027], ["In", 0.603, 0.0933, 0.8367], ["O", 0.8773, 0.1216, 0.5992], ["O", 0.7326, 0.7354, 0.5889], ["O", 0.9574, 0.9049, 0.8677], ["In", 0.6569, 0.8224, 0.7752], ["O", 0.711, 0.4127, 0.7227], ["In", 0.5361, 0.7262, 0.6801], ["O", 0.6878, 0.2015, 0.7909], ["Ti", 0.7476, 0.1936, 0.6124], ["In", 0.2538, 0.9789, 0.6706], ["In", 0.3297, 0.5826, 0.7741], ["O", 0.3893, 0.4096, 0.9949], ["O", 0.7519, 0.7666, 0.5015], ["O", 0.4451, 0.4518, 0.7911], ["O", 0.9261, 0.1098, 0.9107], ["O", 0.2056, 0.7533, 0.4893], ["Ti", 0.0081, 0.732, 0.8982], ["In", 0.1635, 0.3487, 0.7323], ["O", 0.57, 0.0644, 0.7164], ["Ti", 0.4292, 0.4954, 0.5426], ["O", 0.7477, 0.9515, 0.7467], ["O", 0.4599, 0.2152, 0.8081], ["O", 0.1135, 0.0936, 0.8584], ["Ti", 0.6177, 0.3319, 0.5475], ["In", 0.1741, 0.2204, 0.9083], ["O", 0.0392, 0.2904, 0.9526], ["Ti", 0.9863, 0.8346, 0.8085], ["In", 0.4323, 0.0688, 0.763], ["O", 0.1415, 0.9674, 0.6196], ["O", 0.6811, 0.4457, 0.8059], ["O", 0.2401, 0.5222, 0.9408], ["O", 0.5881, 0.7036, 0.8158], ["O", 0.8201, 0.2902, 0.6551], ["Ti", 0.357, 0.3246, 0.829], ["Ti", 0.0042, 0.6087, 0.7417], ["Ti", 0.2427, 0.6663, 0.6924], ["Ti", 0.4708, 0.7909, 0.8421], ["O", 0.2158, 0.7467, 0.5846], ["O", 0.1834, 0.6766, 0.7509], ["Ti", 0.7796, 0.8725, 0.8669], ["O", 0.2514, 0.5165, 0.8335], ["Ti", 0.7516, 0.5819, 0.7194], ["O", 0.46, 0.6636, 0.5509], ["O", 0.2823, 0.4726, 0.7198], ["Ti", 0.118, 0.2946, 0.6313], ["O", 0.5102, 0.086, 0.8915], ["O", 0.0084, 0.7359, 0.5513], ["O", 0.4475, 0.6557, 0.8751], ["In", 0.5775, 0.3378, 0.7647], ["O", 0.1369, 0.8539, 0.8154], ["Ti", 0.8218, 0.6979, 0.6304], ["O", 0.7994, 0.8025, 0.8177], ["In", 0.1403, 0.1216, 0.7958], ["O", 0.1882, 0.0221, 0.9269], ["O", 0.0865, 0.9718, 0.7092], ["Ti", 0.697, 0.1107, 0.5043], ["O", 0.5309, 0.7856, 0.9501], ["O", 0.6898, 0.3478, 0.6002], ["O", 0.8443, 0.6006, 0.7657], ["O", 0.7755, 0.0276, 0.8468], ["O", 0.2853, 0.0173, 0.8019], ["In", 0.9007, 0.8623, 0.5213], ["O", 0.329, 0.2355, 0.8739], ["O", 0.6686, 0.1719, 0.5591], ["O", 0.0317, 0.3571, 0.6822], ["O", 0.0959, 0.0943, 0.9928], ["O", 0.2761, 0.5868, 0.6442], ["O", 0.3927, 0.6752, 0.7158], ["O", 0.4555, 0.5159, 0.6102], ["Ti", 0.6991, 0.9948, 0.6917], ["In", 0.5502, 0.5304, 0.8404], ["O", 0.8306, 0.71, 0.6894], ["Ti", 0.5058, 0.1755, 0.6784], ["O", 0.962, 0.8733, 0.4637], ["O", 0.8704, 0.0066, 0.6854], ["O", 0.8061, 0.4341, 0.9534], ["In", 0.2268, 0.9335, 0.867], ["O", 0.2821, 0.5349, 0.5539], ["In", 0.1442, 0.6305, 0.5275], ["O", 0.0342, 0.8151, 0.9517], ["O", 0.8862, 0.2033, 0.7305], ["O", 0.6964, 0.5693, 0.8766], ["O", 0.1116, 0.2063, 0.5826], ["O", 0.9143, 0.2045, 0.8258], ["O", 0.8756, 0.9191, 0.988], ["Ti", 0.0797, 0.8289, 0.5927], ["O", 0.1161, 0.1785, 0.7366], ["O", 0.4606, 0.3953, 0.8695], ["O", 0.8847, 0.3741, 0.464], ["O", 0.8272, 0.7665, 0.9062], ["O", 0.3925, 0.8821, 0.4635], ["O", 0.9768, 0.004, 0.7941], ["O", 0.8982, 0.5026, 0.7027], ["In", 0.9555, 0.4235, 0.9183], ["O", 0.6219, 0.8561, 0.8796], ["O", 0.0725, 0.6163, 0.6883], ["O", 0.0676, 0.5042, 0.4936], ["O", 0.3419, 0.9513, 0.7254], ["In", 0.6366, 0.676, 0.5396], ["O", 0.0863, 0.4414, 0.6138], ["O", 0.2088, 0.8034, 0.6756], ["O", 0.0968, 0.3616, 0.8833], ["O", 0.6455, 0.6154, 0.978], ["O", 0.2521, 0.2985, 0.6559], ["Ti", 0.3535, 0.6697, 0.5987], ["O", 0.6195, 0.6256, 0.4681], ["Ti", 0.5041, 0.2539, 0.896], ["O", 0.6736, 0.2938, 0.4953], ["O", 0.7738, 0.1607, 0.4475], ["O", 0.9041, 0.4473, 0.851], ["In", 0.2518, 0.8512, 0.7658], ["O", 0.4495, 0.4765, 0.4881], ["O", 0.4354, 0.7603, 0.63], ["In", 0.8159, 0.6004, 0.8301], ["In", 0.6587, 0.6929, 0.9178], ["In", 0.8248, 0.0918, 0.7777], ["In", 0.0862, 0.435, 0.828], ["O", 0.0138, 0.9532, 0.5613], ["In", 0.3618, 0.4346, 0.6624], ["Ti", 0.0338, 0.0808, 0.5965], ["O", 0.0495, 0.1497, 0.6524], ["O", 0.3977, 0.8891, 0.8799], ["Ti", 0.5982, 0.4624, 0.6254], ["O", 0.404, 0.9872, 0.9595], ["O", 0.2931, 0.2055, 0.96], ["Ti", 0.9444, 0.0755, 0.8587], ["O", 0.5251, 0.3484, 0.6581], ["O", 0.7986, 0.0106, 0.5167], ["O", 0.961, 0.7955, 0.6314], ["O", 0.5708, 0.0373, 0.4849], ["O", 0.2098, 0.302, 0.7995], ["O", 0.9835, 0.7724, 0.7547], ["Ti", 0.0009, 0.1044, 0.7014], ["O", 0.4566, 0.2451, 0.7272], ["O", 0.5372, 0.9485, 0.8025], ["O", 0.5245, 0.2707, 0.949], ["O", 0.3617, 0.7526, 0.804], ["O", 0.6567, 0.1203, 0.6505], ["O", 0.9793, 0.689, 0.8396], ["O", 0.0043, 0.5954, 0.9181], ["O", 0.3893, 0.0989, 0.6591], ["O", 0.108, 0.0899, 0.4702], ["O", 0.649, 0.2522, 0.8734], ["Ti", 0.5152, 0.9515, 0.9246], ["In", 0.2746, 0.6113, 0.8884], ["Ti", 0.0042, 0.5065, 0.6543], ["O", 0.6173, 0.498, 0.5548], ["In", 0.0082, 0.9948, 0.9472], ["O", 0.6358, 0.6835, 0.7334], ["O", 0.4675, 0.3348, 0.553], ["O", 0.6579, 0.5806, 0.6577], ["In", 0.9606, 0.8454, 0.6946], ["O", 0.6492, 0.8653, 0.6724], ["O", 0.8876, 0.5615, 0.6219], ["O", 0.6548, 0.9899, 0.9536]]}, "structure_after_r2scan": {"lattice_angstrom": [[11.592, 0.0, 0.0], [0.0, 11.592, 0.0], [0.0, 0.0, 32.902]], "sites_fractional": [["Ge", 0.0311, 0.9875, 0.4381], ["Ge", 0.1998, 0.2158, 0.4656], ["Ge", 0.0014, 0.4681, 0.4442], ["Ge", 0.2774, 0.7888, 0.4443], ["Ge", 0.4888, 0.9828, 0.4398], ["Ge", 0.7515, 0.3181, 0.4482], ["Ge", 0.5156, 0.5236, 0.4429], ["Ge", 0.7213, 0.7289, 0.4474], ["Ge", 0.1268, 0.3469, 0.4012], ["Sn", 0.3622, 0.1464, 0.4071], ["Ge", 0.1506, 0.8822, 0.3923], ["Sn", 0.3619, 0.6252, 0.3986], ["Ge", 0.6266, 0.3926, 0.3949], ["Sn", 0.8773, 0.1038, 0.3994], ["Ge", 0.6188, 0.8648, 0.3982], ["Sn", 0.8907, 0.6323, 0.4048], ["Ge", 0.9962, 0.2507, 0.3535], ["Ge", 0.263, 0.0122, 0.3511], ["Ge", 0.0115, 0.7593, 0.3536], ["Ge", 0.2358, 0.4845, 0.3543], ["Ge", 0.5018, 0.2522, 0.355], ["Ge", 0.7396, 0.988, 0.3529], ["Ge", 0.4985, 0.7474, 0.352], ["Ge", 0.7584, 0.5109, 0.3529], ["Ge", 0.125, 0.125, 0.3097], ["Ge", 0.375, 0.375, 0.3097], ["Ge", 0.125, 0.625, 0.3097], ["Ge", 0.375, 0.875, 0.3097], ["Ge", 0.625, 0.125, 0.3097], ["Ge", 0.875, 0.375, 0.3097], ["Ge", 0.625, 0.625, 0.3097], ["Ge", 0.875, 0.875, 0.3097], ["Ge", 0.0041, 0.9959, 0.2672], ["Ge", 0.2459, 0.2541, 0.2672], ["Ge", 0.0041, 0.4959, 0.2672], ["Ge", 0.2459, 0.7541, 0.2672], ["Ge", 0.5041, 0.9959, 0.2672], ["Ge", 0.7459, 0.2541, 0.2672], ["Ge", 0.5041, 0.4959, 0.2672], ["Ge", 0.7459, 0.7541, 0.2672], ["Ge", 0.125, 0.375, 0.2217], ["Sn", 0.375, 0.125, 0.2217], ["Ge", 0.125, 0.875, 0.2217], ["Sn", 0.375, 0.625, 0.2217], ["Ge", 0.625, 0.375, 0.2217], ["Sn", 0.875, 0.125, 0.2217], ["Ge", 0.625, 0.875, 0.2217], ["Sn", 0.875, 0.625, 0.2217], ["Ge", 0.0041, 0.2541, 0.1762], ["Ge", 0.2459, 0.9959, 0.1762], ["Ge", 0.0041, 0.7541, 0.1762], ["Ge", 0.2459, 0.4959, 0.1762], ["Ge", 0.5041, 0.2541, 0.1762], ["Ge", 0.7459, 0.9959, 0.1762], ["Ge", 0.5041, 0.7541, 0.1762], ["Ge", 0.7459, 0.4959, 0.1762], ["Ge", 0.125, 0.125, 0.1336], ["Ge", 0.375, 0.375, 0.1336], ["Ge", 0.125, 0.625, 0.1336], ["Ge", 0.375, 0.875, 0.1336], ["Ge", 0.625, 0.125, 0.1336], ["Ge", 0.875, 0.375, 0.1336], ["Ge", 0.625, 0.625, 0.1336], ["Ge", 0.875, 0.875, 0.1336], ["Ge", 0.997, 0.0006, 0.0885], ["Ge", 0.2513, 0.2495, 0.0905], ["Ge", 0.0104, 0.4931, 0.089], ["Ge", 0.2356, 0.7635, 0.0901], ["Ge", 0.5033, 0.9919, 0.0896], ["Ge", 0.7375, 0.2627, 0.0914], ["Ge", 0.4966, 0.5041, 0.0899], ["Ge", 0.7544, 0.7454, 0.0918], ["Ge", 0.135, 0.3696, 0.0439], ["Sn", 0.3695, 0.1147, 0.0415], ["Ge", 0.1373, 0.9005, 0.0423], ["Sn", 0.3603, 0.6307, 0.0428], ["Ge", 0.6171, 0.3802, 0.046], ["Sn", 0.8529, 0.1333, 0.043], ["Ge", 0.626, 0.8594, 0.0488], ["Sn", 0.8794, 0.6183, 0.0417], ["Ge", 0.0218, 0.2313, 0.0033], ["Ge", 0.261, 0.0529, 0.9748], ["Ge", 0.977, 0.7951, 0.0064], ["Ge", 0.2633, 0.4803, 0.9942], ["Ge", 0.4767, 0.2828, 0.0012], ["Ge", 0.7271, 0.981, 0.0004], ["Ge", 0.5321, 0.7213, 0.0014], ["Ge", 0.7386, 0.4937, 0.9987], ["O", 0.0407, 0.4637, 0.7677], ["In", 0.7641, 0.3043, 0.8367], ["O", 0.1535, 0.7395, 0.8903], ["Ti", 0.8362, 0.3193, 0.7035], ["In", 0.5841, 0.0829, 0.8359], ["O", 0.8769, 0.1128, 0.6003], ["O", 0.7257, 0.7185, 0.5895], ["O", 0.9449, 0.8892, 0.867], ["In", 0.6437, 0.8079, 0.7754], ["O", 0.6963, 0.3958, 0.7225], ["In", 0.5215, 0.7195, 0.6794], ["O", 0.6778, 0.1876, 0.7909], ["Ti", 0.7458, 0.1844, 0.6103], ["In", 0.2787, 0.9287, 0.662], ["In", 0.3165, 0.5717, 0.7761], ["O", 0.3936, 0.404, 0.9858], ["O", 0.7478, 0.7639, 0.5008], ["O", 0.432, 0.4387, 0.7912], ["O", 0.9143, 0.0889, 0.9109], ["O", 0.2086, 0.7544, 0.489], ["Ti", 0.9916, 0.7198, 0.9008], ["In", 0.1492, 0.3366, 0.7335], ["O", 0.5714, 0.0478, 0.7123], ["Ti", 0.4265, 0.4914, 0.5433], ["O", 0.7379, 0.9341, 0.7455], ["O", 0.4508, 0.2026, 0.8051], ["O", 0.1047, 0.0764, 0.8595], ["Ti", 0.6145, 0.3269, 0.5469], ["In", 0.162, 0.2095, 0.9077], ["O", 0.0196, 0.2779, 0.9521], ["Ti", 0.9793, 0.8194, 0.8101], ["In", 0.4276, 0.0481, 0.7559], ["O", 0.139, 0.9443, 0.6209], ["O", 0.6671, 0.4294, 0.8068], ["O", 0.2176, 0.5164, 0.9451], ["O", 0.5717, 0.6888, 0.8156], ["O", 0.8134, 0.283, 0.6539], ["Ti", 0.3475, 0.3053, 0.8286], ["Ti", 0.9844, 0.5924, 0.7418], ["Ti", 0.2304, 0.6421, 0.693], ["Ti", 0.4521, 0.7728, 0.842], ["O", 0.2088, 0.7346, 0.5835], ["O", 0.175, 0.6629, 0.7505], ["Ti", 0.7643, 0.8606, 0.8665], ["O", 0.2347, 0.5085, 0.8337], ["Ti", 0.7387, 0.5682, 0.7189], ["O", 0.4561, 0.6628, 0.5554], ["O", 0.2676, 0.4605, 0.7198], ["Ti", 0.1129, 0.2749, 0.6346], ["O", 0.5004, 0.0728, 0.8924], ["O", 0.005, 0.7258, 0.5478], ["O", 0.4265, 0.639, 0.8737], ["In", 0.5648, 0.3221, 0.7645], ["O", 0.1296, 0.8466, 0.8167], ["Ti", 0.8079, 0.6787, 0.6323], ["O", 0.7853, 0.7881, 0.8179], ["In", 0.1305, 0.1095, 0.7972], ["O", 0.1755, 0.9937, 0.9305], ["O", 0.0872, 0.9527, 0.7173], ["Ti", 0.6993, 0.1081, 0.5014], ["O", 0.5197, 0.7736, 0.9499], ["O", 0.6861, 0.3412, 0.5995], ["O", 0.8278, 0.5843, 0.7666], ["O", 0.7616, 0.0148, 0.8462], ["O", 0.2752, 0.0119, 0.7887], ["In", 0.8991, 0.8577, 0.5184], ["O", 0.3166, 0.213, 0.8703], ["O", 0.6693, 0.1685, 0.5574], ["O", 0.0206, 0.3364, 0.6839], ["O", 0.0895, 0.0929, 0.9928], ["O", 0.2625, 0.5711, 0.6434], ["O", 0.3827, 0.6505, 0.7126], ["O", 0.4499, 0.5164, 0.6138], ["Ti", 0.7039, 0.9736, 0.69], ["In", 0.536, 0.513, 0.8416], ["O", 0.8326, 0.6861, 0.6922], ["Ti", 0.5067, 0.1579, 0.6746], ["O", 0.9669, 0.8687, 0.4622], ["O", 0.8749, 0.9749, 0.6847], ["O", 0.7927, 0.4327, 0.9543], ["In", 0.2085, 0.909, 0.874], ["O", 0.2795, 0.5317, 0.555], ["In", 0.1461, 0.6247, 0.5235], ["O", 0.0182, 0.8006, 0.9526], ["O", 0.8666, 0.1752, 0.7275], ["O", 0.6808, 0.5586, 0.8769], ["O", 0.1139, 0.186, 0.5865], ["O", 0.9039, 0.191, 0.8268], ["O", 0.8683, 0.9106, 0.9901], ["Ti", 0.0674, 0.809, 0.5913], ["O", 0.0941, 0.1697, 0.7394], ["O", 0.4459, 0.3774, 0.871], ["O", 0.8824, 0.3796, 0.4629], ["O", 0.8143, 0.754, 0.9059], ["O", 0.3951, 0.8769, 0.4615], ["O", 0.963, 0.989, 0.7954], ["O", 0.884, 0.4797, 0.7047], ["In", 0.9414, 0.4108, 0.9194], ["O", 0.6088, 0.8426, 0.879], ["O", 0.0597, 0.5891, 0.6894], ["O", 0.0737, 0.5003, 0.4889], ["O", 0.3536, 0.9099, 0.7195], ["In", 0.6319, 0.6704, 0.5382], ["O", 0.0757, 0.4195, 0.6162], ["O", 0.1735, 0.7795, 0.6777], ["O", 0.0879, 0.3545, 0.8842], ["O", 0.6405, 0.6138, 0.9806], ["O", 0.2474, 0.2835, 0.6586], ["Ti", 0.3431, 0.6622, 0.5992], ["O", 0.617, 0.6225, 0.4678], ["Ti", 0.4935, 0.2388, 0.9004], ["O", 0.6705, 0.3, 0.4947], ["O", 0.775, 0.1634, 0.4484], ["O", 0.8898, 0.4327, 0.8517], ["In", 0.2331, 0.8449, 0.7622], ["O", 0.4481, 0.48, 0.4891], ["O", 0.3977, 0.7727, 0.6354], ["In", 0.8028, 0.5873, 0.8311], ["In", 0.6503, 0.68, 0.9197], ["In", 0.8115, 0.0744, 0.7782], ["In", 0.0729, 0.4232, 0.8286], ["O", 0.004, 0.9392, 0.5637], ["In", 0.3557, 0.4225, 0.6635], ["Ti", 0.0335, 0.0623, 0.5998], ["O", 0.0467, 0.1273, 0.6556], ["O", 0.384, 0.8772, 0.8781], ["Ti", 0.5928, 0.4545, 0.6243], ["O", 0.3945, 0.972, 0.9592], ["O", 0.2811, 0.1919, 0.953], ["Ti", 0.933, 0.0595, 0.8591], ["O", 0.5181, 0.3372, 0.6557], ["O", 0.8003, 0.0084, 0.5147], ["O", 0.9519, 0.7708, 0.6303], ["O", 0.574, 0.0361, 0.482], ["O", 0.1971, 0.291, 0.7997], ["O", 0.9754, 0.7539, 0.7558], ["Ti", 0.9985, 0.0779, 0.7043], ["O", 0.4536, 0.2237, 0.7238], ["O", 0.5279, 0.9408, 0.7993], ["O", 0.5366, 0.2565, 0.9517], ["O", 0.3487, 0.7449, 0.8012], ["O", 0.6583, 0.1048, 0.6476], ["O", 0.9666, 0.6758, 0.8399], ["O", 0.9875, 0.5816, 0.9182], ["O", 0.3942, 0.0749, 0.6557], ["O", 0.1122, 0.0849, 0.4686], ["O", 0.6331, 0.2383, 0.8734], ["Ti", 0.508, 0.9387, 0.9263], ["In", 0.257, 0.5894, 0.8908], ["Ti", 0.9868, 0.4827, 0.655], ["O", 0.6084, 0.4947, 0.5572], ["In", 0.0005, 0.9852, 0.9512], ["O", 0.6242, 0.6729, 0.7321], ["O", 0.4639, 0.3319, 0.5541], ["O", 0.6513, 0.5737, 0.6578], ["In", 0.9818, 0.8185, 0.6923], ["O", 0.6501, 0.8456, 0.6696], ["O", 0.8707, 0.5407, 0.6232], ["O", 0.6479, 0.9767, 0.9541]]}, "definitions": "The barrier for holes is the channel's valence edge less the insulator's, and that for electrons is the insulator's conduction edge less the channel's. By our own rule, the glass's valence edge passes over one filled level for every 20 anions, which in oxides usually puts it 0.2 to 0.7 eV under the highest, and with nitrogen can put it further. Its conduction edge passes over up to as many empty levels that are spread over fewer than ten atoms.", "notes_on_the_results": {"caveats": ["The channel has next to no gap in this calculation, and any that the real one has would lower the barrier for electrons."]}, "run_times": ["r²SCAN and HSE06 on the channel's crystal in our DFT code (8 atoms): 55 s on 16 vCPUs (Intel Xeon).", "melt, quench and vibrations of the glass with PET-MAD, 6 runs (110 atoms): 2,303 to 4,123 s each on 4 vCPUs (AMD EPYC).", "r²SCAN relaxation of the glass in our DFT code, 6 runs (110 atoms): 194 to 642 s each on 16 vCPUs (AMD EPYC).", "levels of the glass in our DFT code, once with HSE06 and twice with dielectric-dependent PBE0, 6 runs (110 atoms): 297 to 494 s each on 16 vCPUs (AMD EPYC).", "melt and quench of the insulator on the channel with PET-MAD, 10 runs (247 atoms): 1,132 to 3,773 s each on 16 vCPUs (AMD EPYC).", "r²SCAN relaxation of the stack in our DFT code, 10 runs (247 atoms): 368 to 1,317 s each on 16 vCPUs (AMD EPYC, Intel Xeon)."]}